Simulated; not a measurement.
{"formula": "Pd2PtAg6", "space_group": "C2/m", "property": "optical response and colour of a metal", "method": {"name": "r²SCAN", "program": "dft", "known_error": "In our tests on 21 metals, its reflectance near 633 nm missed the measured one by 4 percentage points in the median, but by 19 to 28 in copper, TiN and AuAl₂, and in an earlier test by 38 in VN."}, "notes": ["The spectrum is that of independent particles, without local fields or spin–orbit coupling. The free electrons' damping isn't calculated, but taken as 0.1 eV. The transitions between bands are smeared by 0.1 eV, and their lifetimes, which would smooth peaks and dips, are left out.", "A reflectance is a flat surface's at normal incidence, and the colour is that of its mirror reflection in daylight. They and ε are means over polarisations. The film is free-standing and has that mean ε, and the sunlight is AM1.5G. The sphere is far smaller than the wavelength, and a value for a range is a mean over photon energy.", "r²SCAN puts the filled d bands of Ag too high, so any transitions from them begin too low, in a true metal by some tenths of an eV.", "The lowest plasmon is taken as the first energy at which ε₁ rises through zero with an ε₂ under 2, or under 5 if that zero is sharp."], "values": {"unscreened_plasma_energy_of_free_electrons_eV": 5.41, "least_unscreened_plasma_energy_over_polarisations_eV": 4.89, "polarisation_of_plasmon_and_onset": "in the direction in which the crystal conducts best", "lowest_plasmon_eV": null, "interband_onset_eV": null, "reflectance_percent": {"450 nm": 53, "550 nm": 58, "633 nm": 60, "650 nm": 60}, "permittivity_at_633_nm": {"ε1": -6.8, "ε2": 15}, "interband_ε2": {"0.5 eV": 87, "0.75 eV": 34, "1 eV": 19, "1.25 eV": 16, "1.5 eV": 16, "2 eV": 15, "3 eV": 9.2, "5 eV": 4.2}, "plasmonic_quality_−ε1/ε2_at_633_nm": 0.44, "colour_CIELAB": {"L*": 81, "a*": 0, "b*": 5, "C*": 5}, "sunlight_absorbed_by_an_opaque_piece_percent": 34, "daylight_through_a_10_nm_film_percent": 31, "width_of_hyperbolic_range_eV": 0.0, "absorption_of_a_small_sphere_in_water_um2_per_um3": {"400 to 700 nm": 22, "700 to 1350 nm": 5.9}, "mean_interband_ε2_from_800_to_2500_nm": 28}, "structure": {"cell": {"a": 8.983, "b": 4.061, "c": 8.527, "beta": 108.31}, "sites": [["Pd", "4i", 0.3344, 0, 0.4454], ["Pt", "2a", 0, 0, 0], ["Ag", "4i", 0.0033, 0, 0.3363], ["Ag", "4i", 0.3317, 0, 0.7751], ["Ag", "4i", 0.3342, 0, 0.1115]], "relaxed_in": "r²SCAN", "starting_structure": "a calculated one from the Alexandria database"}, "ground_state": {"method": "r²SCAN", "program": "dft", "energy_above_hull_meV_per_atom": 26, "magnetic_order": "none"}, "notes_on_the_results": {"notes": ["The free electrons' plasma energy is 5.41 eV (5.8 along c, 5.5 perpendicular to the bc plane and 4.9 along b). The plasmon is given for light polarised in the direction in which the crystal conducts best. That polarisation's ε₁ first rises through zero at 6.48 eV, but with an ε₂ of 2.7 that is too damped to count as a plasmon. With such a loss a zero counts only if its width is under a fifth of its energy, and this one's width is more than that energy. That polarisation has no plasmon up to 24 eV.", "For light polarised in the direction in which the crystal conducts best, the ε₂ of the transitions between bands is already over 1 at 0.3 eV, the lowest energy that is looked at, so no onset is given.", "At 633 nm, depending on the polarisation, the reflectance runs from 57 to 62%, a contrast of 5 points.", "The absorption of a small sphere of it in water has no strong, clear peak between 0.5 and 5 eV, but rises to 104 μm² per μm³ by 5 eV. The sphere's plasmon needs ε₁ near −3.5 and a small ε₂.", "From 6.47 eV to 6.52 eV, ε₁ is negative for one polarisation and positive for another. But to count as hyperbolic it has to be larger in size than ε₂ in both, and no such range is 0.05 eV wide. Within that stretch it comes nearest at 6.50 eV, where ε is −0.03 + 2.7i perpendicular to the bc plane and 0.03 + 2.7i along b."]}, "run_times": {"this_property": ["r²SCAN single point with independent-particle optics (9 atoms, 480 k-points, 240-point k-mesh for the optics, 146 bands, k·p interpolation between the k-points): 93 s on 16 vCPUs (AMD EPYC)."]}}